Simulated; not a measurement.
{"formula": "NbPd2Te3", "space_group": "P2_1/m", "property": "electric field gradients and quadrupole couplings", "method": {"name": "r²SCAN+rVV10", "program": "our DFT code", "known_error": "In our tests on 74 crystals, 83 quadrupole couplings of various elements lay typically 10% from the measured ones, and within 25% four times in five, though small ones can be far off."}, "notes": ["The gradients are for atoms at rest. Vzz is the tensor's principal value of largest size. A coupling is the size of eQVzz/h, for the isotope's tabulated quadrupole moment Q (Stone, IAEA, INDC(NDS)-0833, 2021). A site's number counts its element's sites in the structure's order.", "Spin–orbit coupling is left out, which can move the gradients at and beside Te. In our tests it moved some heavy elements' by next to nothing, and Bi's in Bi₂Se₃ by over half."], "caution": "Some of these results are doubtful; see the notes after them.", "structure": {"cell": {"a": 7.653, "b": 3.798, "c": 10.478, "beta": 104.25}, "sites": [["Pd", "2e", 0.0598, 0.25, 0.4278], ["Pd", "2e", 0.6052, 0.25, 0.0893], ["Nb", "2e", 0.2117, 0.25, 0.7045], ["Te", "2e", 0.5729, 0.25, 0.8218], ["Te", "2e", 0.6975, 0.25, 0.4779], ["Te", "2e", 0.9626, 0.25, 0.1657]], "relaxed_in": "r²SCAN+rVV10", "starting_structure": "a calculated one from the Open Quantum Materials Database"}, "values": {"sites": {"Pd1": {"Vzz_1e21_V_per_m2": 3.37, "asymmetry": 0.34, "isotope": "105Pd", "quadrupole_coupling_size_MHz": 53.7, "highest_NQR_line_MHz": 15.8}, "Pd2": {"Vzz_1e21_V_per_m2": -5.36, "asymmetry": 0.5, "isotope": "105Pd", "quadrupole_coupling_size_MHz": 85.6, "highest_NQR_line_MHz": 24.6}, "Nb": {"Vzz_1e21_V_per_m2": 2.8, "asymmetry": 0.98, "isotope": "93Nb", "quadrupole_coupling_size_MHz": 21.7, "highest_NQR_line_MHz": 3.31}, "Te1": {"Vzz_1e21_V_per_m2": -27.4, "asymmetry": 0.66}, "Te2": {"Vzz_1e21_V_per_m2": -18.0, "asymmetry": 0.69}, "Te3": {"Vzz_1e21_V_per_m2": 15.0, "asymmetry": 0.85}}}, "ground_state": {"method": "r²SCAN+rVV10", "program": "our DFT code", "energy_above_hull_meV_per_atom": 13, "magnetic_order": "none"}, "notes_on_the_results": {"notes": ["By Löwdin's projections, Nb's d orbitals hold 4.25 electrons, and dxy + dx²−y² − (dxz + dyz)/2 − dz² is +0.08, with z along the axis of Vzz. These counts move charge from anions to cations, so they compare only between sites with like neighbours, and to about 0.03 electron. A positive imbalance makes Vzz more positive, but uneven p orbitals, which aren't counted, often outweigh it.", "The gradient at Pd1 and Pd2 is what is left of large parts that cancel. In our repeats of gradients over 0.3 × 10²¹ V/m² that passed our other checks, our DFT code's and VASP's sizes differed by over a quarter at 3 of 36 sites of Pd and 12 of 55 of Pt.", "At Pd1, Pd2, Te1, Te2 and Te3, a coarser mesh of k-points may change the gradient by up to a quarter, or by 0.04 × 10²¹ V/m² where it is small.", "Where the asymmetry is near 1, Vzz's sign and axis say little."]}, "run_times": {"this_property": ["Our DFT code, r²SCAN+rVV10 single point with electric field gradients, 2 runs (12 atoms): 15 s (320 k-points) and 30 s (630 k-points) on 16 vCPUs (AMD EPYC).", "Our DFT code, r²SCAN+rVV10 single point (12 atoms, 320 k-points): 26 s on 16 vCPUs (AMD EPYC).", "Together these used 19 vCPU-minutes."]}}